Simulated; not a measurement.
{"formula": "CrCoAl12", "space_group": "Amm2", "property": "magnetic moments under pressure", "method": {"name": "r²SCAN, from cells of slightly less and more volume with the shape and atoms relaxed, at 0 K", "program": "dft", "known_error": "In our tests of r²SCAN on three strongly magnetic metals, the net moment's fall with pressure was within 12% of the measured one in two of them, but three times too small in YFe₂, and in 29 crystals whose d ln m/d ln V was 1 or more, another meta-GGA found no magnetic order in half, and typically differed by a factor of two in the rest."}, "notes": ["The remaining notes are on the crystal's structure and ground state.", "r²SCAN puts the magnetic metals Cr, Fe and Co too low in energy beside many of their compounds, so one that has been made can seem unstable, most of all where that element is among its competing phases."], "caution": "The crystal's structure or ground state is in some doubt; see the notes after the results.", "structure": {"cell": {"a": 8.711, "b": 7.475, "c": 6.448}, "sites": [["Cr", "2a", 0, 0, 0], ["Co", "2b", 0.5, 0, 0.0729], ["Al", "4c", 0.1505, 0, 0.6779], ["Al", "4c", 0.3479, 0, 0.3863], ["Al", "4d", 0, 0.1828, 0.3268], ["Al", "4e", 0.5, 0.1831, 0.7435], ["Al", "8f", 0.253, 0.1759, 0.0301]], "relaxed_in": "r²SCAN", "starting_structure": "a calculated one, made by putting other elements into a structure from the Materials Project or the Crystallography Open Database and relaxing it with the learned potential PET-OMat"}, "values": {"log_moment_slope_with_log_volume": null, "hydrostatic_bulk_modulus_GPa": 107}, "ground_state": {"method": "r²SCAN", "program": "dft", "energy_above_hull_meV_per_atom": 44, "magnetic_order": "antiferromagnetic", "kind_of_order_is_decided_in_this_method": false}, "notes_on_the_results": {"notes": ["With 2% less and more volume (steps of 0.02 in ln V), and the shape and atoms relaxed, in the same magnetic order, the pressure changes by +2.28 and −2.01 GPa, which is a bulk modulus of 107 GPa. Each 1% of volume changes a by 0.37%, b by 0.30% and c by 0.33%.", "The moments are lost when squeezed, so no slope is given. From the squeezed cell to the stretched one, the integral of the spin density's size is 0.000, 0.052 and 0.092 μB per atom.", "The remaining notes are on the crystal's structure and ground state.", "The magnetic order is undecided, since the lowest states are too close to rank with confidence. DFT often gives a metal weak moments that the real one lacks, so this one's may not be real."]}, "run_times": {"this_property": ["r²SCAN relaxation in a fixed cell, 11 runs (28 atoms, 224 k-points, spin-polarised): from 1.8 min (3 steps) to 3.4 min (4 steps) on 16 vCPUs (AMD EPYC), summing to 26 min."]}}